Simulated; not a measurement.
{"formula": "Fe5Co3", "space_group": "C2/m", "property": "electric field gradients and quadrupole couplings", "method": {"name": "r²SCAN", "program": "dft", "known_error": "In our tests on 74 crystals, none a known magnet or with a U, 83 quadrupole couplings lay typically 10% from the measured ones, but small ones can be far off, and in four salts with nearly degenerate d orbitals Fe's Mössbauer splittings were mostly 1.6 to 3 times too large."}, "notes": ["The gradients are for atoms at rest. Vzz is the tensor's principal value of largest size. A coupling is the size of eQVzz/h, for the isotope's tabulated quadrupole moment Q (Stone, IAEA, INDC(NDS)-0833, 2021). A site's number counts its element's sites in the structure's order.", "The gradients are those of the magnetic state, whose order, uneven filling of the orbitals or slight distortion can give a site a gradient or an asymmetry that the structure's symmetry forbids. Where it makes a site's atoms differ, the largest is given. An NQR line leaves out the hyperfine field of that order, which would split it.", "The remaining notes are on the crystal's structure and ground state.", "r²SCAN puts the magnetic metals Cr, Fe and Co too low in energy beside many of their compounds, so one that has been made can seem unstable, most of all where that element is among its competing phases.", "r²SCAN can give a metal moments that are too large, or that the real one lacks, and can choose the wrong order."], "caution": "Some of these results are doubtful; see the notes after them.", "values": {"sites": {"Fe1": {"Vzz_1e21_V_per_m2": 2.39, "asymmetry": 0.41}, "Fe2": {"Vzz_1e21_V_per_m2": -0.26, "asymmetry": 0.21}, "Fe3": {"Vzz_1e21_V_per_m2": 0.48, "asymmetry": 0.54}, "Co1": {"Vzz_1e21_V_per_m2": 0.35, "asymmetry": 0.17, "Vzz_axis": "at 54° to its shortest bond (to Fe)", "isotope": "59Co", "quadrupole_coupling_size_MHz": 3.54, "highest_NQR_line_MHz": 0.757}, "Co2": {"Vzz_1e21_V_per_m2": -1.16, "asymmetry": 0.42, "Vzz_axis": "at 35° to its shortest bond (to Fe)", "isotope": "59Co", "quadrupole_coupling_size_MHz": 11.8, "highest_NQR_line_MHz": 2.48}}}, "structure": {"cell": {"a": 9.038, "b": 2.83, "c": 8.047, "beta": 116.97}, "sites": [["Fe", "2a", 0, 0, 0], ["Fe", "4i", 0.2522, 0, 0.3729], ["Fe", "4i", 0.497, 0, 0.2514], ["Co", "2c", 0, 0, 0.5], ["Co", "4i", 0.2509, 0, 0.8763]], "relaxed_in": "r²SCAN", "starting_structure": "a calculated one from the Alexandria database"}, "ground_state": {"method": "r²SCAN", "program": "dft", "energy_above_hull_meV_per_atom": 27, "magnetic_order": "ferromagnetic"}, "notes_on_the_results": {"notes": ["At Co1, a coarser mesh of k-points changes the gradient by 11%.", "By Löwdin's projections, Co1's d orbitals hold 7.77 electrons, and dxy + dx²−y² − (dxz + dyz)/2 − dz² is +0.01, with z along the axis of Vzz; Co2's d orbitals hold 7.75 electrons, and dxy + dx²−y² − (dxz + dyz)/2 − dz² is −0.04, with z along the axis of Vzz. These counts move charge from anions to cations, so they compare only between sites with like neighbours, and to about 0.03 electron. A positive imbalance makes Vzz more positive, but uneven p orbitals, which aren't counted, often outweigh it.", "At Fe1, Fe2 and Fe3, a coarser mesh of k-points may change the gradient by up to a quarter, or by 0.04 × 10²¹ V/m² where it is small.", "The remaining notes are on the crystal's structure and ground state.", "Another structure of this formula, one from the Materials Project in space group Im-3m, lies 27 meV per atom below the crystal."]}, "run_times": {"this_property": ["r²SCAN single point with electric field gradients, 2 runs (8 atoms, spin-polarised): 3.4 min (2,100 k-points) and 5.0 min (4,500 k-points) on 16 vCPUs (Intel Xeon).", "r²SCAN single point (8 atoms, 972 k-points, spin-polarised): 57 s on 16 vCPUs (Intel Xeon).", "Together these used 2.5 vCPU-hours."]}}